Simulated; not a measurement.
{"formula": "Pd3Au5", "space_group": "Cmmm", "property": "optical response and colour of a metal", "method": {"name": "r²SCAN", "program": "dft", "known_error": "In our tests on 21 metals, its reflectance near 633 nm missed the measured one by 4 percentage points in the median, but by 19 to 28 in copper, TiN and AuAl₂, and in an earlier test by 38 in VN."}, "notes": ["The spectrum is that of independent particles, without local fields or spin–orbit coupling. The free electrons' damping isn't calculated, but taken as 0.1 eV. The transitions between bands are smeared by 0.1 eV, and their lifetimes, which would smooth peaks and dips, are left out.", "A reflectance is a flat surface's at normal incidence, and the colour is that of its mirror reflection in daylight. They and ε are means over polarisations. The film is free-standing and has that mean ε, and the sunlight is AM1.5G. The sphere is far smaller than the wavelength, and a value for a range is a mean over photon energy.", "r²SCAN puts the filled d bands of Au too high, so any transitions from them begin too low, in a true metal by some tenths of an eV.", "The lowest plasmon is taken as the first energy at which ε₁ rises through zero with an ε₂ under 2, or under 5 if that zero is sharp. The strongest peak of energy loss can lie far higher. Over 8 eV ε₁ often grazes zero, so the plasmon can be many eV wide, and another zero could have counted. Its energy hasn't been tested against measurement."], "structure": {"cell": {"a": 7.935, "b": 8.164, "c": 4.072}, "sites": [["Pd", "2a", 0, 0, 0], ["Pd", "4j", 0, 0.2522, 0.5], ["Au", "2b", 0.5, 0, 0], ["Au", "4e", 0.25, 0.25, 0], ["Au", "4h", 0.2435, 0, 0.5]], "relaxed_in": "r²SCAN", "starting_structure": "a calculated one from the Alexandria database"}, "values": {"unscreened_plasma_energy_of_free_electrons_eV": 6.53, "least_unscreened_plasma_energy_over_polarisations_eV": 6.42, "polarisation_of_plasmon_and_onset": "none, as they are those of the mean ε", "lowest_plasmon_eV": 23.43, "interband_onset_eV": null, "reflectance_percent": {"450 nm": 51, "550 nm": 54, "633 nm": 59, "650 nm": 60}, "permittivity_at_633_nm": {"ε1": -6.2, "ε2": 16}, "interband_ε2": {"0.5 eV": 16, "0.75 eV": 19, "1 eV": 22, "1.25 eV": 21, "1.5 eV": 19, "2 eV": 15, "3 eV": 12, "5 eV": 5.0}, "plasmonic_quality_−ε1/ε2_at_633_nm": 0.4, "colour_CIELAB": {"L*": 79, "a*": 3, "b*": 3, "C*": 4}, "sunlight_absorbed_by_an_opaque_piece_percent": 35, "daylight_through_a_10_nm_film_percent": 30, "width_of_hyperbolic_range_eV": 0.0, "absorption_of_a_small_sphere_in_water_um2_per_um3": {"400 to 700 nm": 19, "700 to 1350 nm": 5.6}, "mean_interband_ε2_from_800_to_2500_nm": 20}, "ground_state": {"method": "r²SCAN", "program": "dft", "energy_above_hull_meV_per_atom": 10, "magnetic_order": "none"}, "notes_on_the_results": {"notes": ["The free electrons' plasma energy is 6.53 eV (6.4 along a, 6.5 along b and 6.6 along c). The mean ε₁ first rises through zero at 5.46 eV, but with an ε₂ of 4.7 that is too damped to count as a plasmon. With such a loss a zero counts only if its width is under a fifth of its energy, and this one's width is more than that energy. The lowest zero that is sharp, or has little loss, is the plasmon at 23.43 eV.", "Up to 8 eV, the mean ε₂ of the transitions between bands has a local peak of 22 at 1.1 eV. It is already over 1 at 0.3 eV, the lowest energy that is looked at, so no onset is given. A clear window, in which it stays under 1 just above the plasmon, is looked for only where the plasmon lies under 5 eV.", "The absorption of a small sphere of it in water has no strong, clear peak between 0.5 and 5 eV, but rises to 81 μm² per μm³ by 5 eV. The sphere's plasmon needs ε₁ near −3.5 and a small ε₂.", "From 5.67 eV to 5.97 eV, ε₁ is negative for one polarisation and positive for another, and that is the widest of several such stretches. But to count as hyperbolic it has to be larger in size than ε₂ in both, and no such range is 0.05 eV wide. Within that stretch it comes nearest at 5.80 eV, where ε is 0.33 + 4.6i along a, −0.13 + 4.8i along b and 0.04 + 4.7i along c."]}, "run_times": {"this_property": ["r²SCAN single point with independent-particle optics (8 atoms, 448 k-points, 112-point k-mesh for the optics, 131 bands, k·p interpolation between the k-points): 2.2 min on 4 vCPUs (AMD EPYC)."]}}